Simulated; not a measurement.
{"formula": "ThNi2H2", "space_group": "P6/mmm", "property": "plasma frequency and Fermi velocity", "method": {"name": "r²SCAN", "program": "The DFT code and BoltzTraP2 26.3.1", "known_error": "In our tests on 28 metals, its plasma frequencies missed the measured ones by 13% in the median and were mostly too high, most of all in the magnets Fe and FeSn, at 1.7 and 2.6 times the measured."}, "notes": ["BoltzTraP2 interpolated the bands from 270 irreducible k-points. The sums over the Fermi surface are at 300 K, without spin–orbit coupling. The plasma frequency is Drude's, unscreened. All electrons are taken to have one mean free path λ, which isn't calculated. Correlations that make electrons heavier are left out."], "values": {"plasma_frequency_eV": 5.34, "rms_fermi_velocity_1e5_m_per_s": 5.21, "resistivity_times_mean_free_path_1e-16_ohm_m2": 9.67, "lowest_plasma_frequency_eV": 4.76, "highest_plasma_frequency_eV": 6.35, "resistivity_times_mean_free_path_along_best_axis_1e-16_ohm_m2": 7.32, "resistivity_times_mean_free_path_along_worst_axis_1e-16_ohm_m2": 11.5}, "structure": {"cell": {"a": 4.325, "c": 3.486}, "sites": [["Th", "1a", 0, 0, 0], ["Ni", "2d", "1/3", "2/3", 0.5], ["H", "2c", "1/3", "2/3", 0]], "relaxed_in": "r²SCAN", "starting_structure": "a calculated one from the Materials Project"}, "ground_state": {"method": "r²SCAN", "program": "dft", "energy_above_hull_meV_per_atom": 78, "magnetic_order": "none"}, "notes_on_the_results": {"notes": ["The plasma frequency is 4.76 eV in the ab plane and 6.35 along c, with a root mean square of 5.34. On their own k-mesh, these sums have 0.45 states per eV and atom at the Fermi level.", "The resistivity times λ is 11.5 × 10⁻¹⁶ Ω m² in the ab plane and 7.32 along c, with a harmonic mean of 9.67."]}, "run_times": {"this_property": ["r²SCAN single point with band energies, 3 runs (5 atoms, 891 k-points): from 7 s (bands at 112 k-points) to 10 s (bands at 320 k-points) on 4 vCPUs (AMD EPYC), summing to 26 s.", "BoltzTraP2, band interpolation and Boltzmann transport, 2 runs (5 atoms, 4 bands): 20 s (112 irreducible k-points) and 20 s (270 irreducible k-points) on 4 vCPUs (Intel Xeon).", "Together these used 4.4 vCPU-minutes."]}}